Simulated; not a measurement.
{"formula": "PdPtGe2", "space_group": "Pmc2_1", "property": "electric field gradients and quadrupole couplings", "method": {"name": "r²SCAN", "program": "our DFT code", "known_error": "These runs use's own PAW data, which differ from the ground state's."}, "notes": ["The gradients are for atoms at rest. Vzz is the tensor's principal value of largest size. A coupling is the size of eQVzz/h, for the isotope's tabulated quadrupole moment Q (Stone, IAEA, INDC(NDS)-0833, 2021). A site's number counts its element's sites in the structure's order.", "Spin–orbit coupling is left out, which can move the gradients at and beside Pt. In our tests it moved some heavy elements' by next to nothing, and Bi's in Bi₂Se₃ by over half.", "We haven't compared a gradient at Pt with measurement, so the known error doesn't cover it."], "caution": "Some of these results are doubtful; see the notes after them.", "values": {"sites": {"Pd": {"Vzz_1e21_V_per_m2": 3.0, "asymmetry": 0.57, "isotope": "105Pd", "quadrupole_coupling_size_MHz": 47.8, "highest_NQR_line_MHz": 13.6}, "Pt": {"Vzz_1e21_V_per_m2": 5.49, "asymmetry": 0.31, "Vzz_axis": "along a"}, "Ge1": {"Vzz_1e21_V_per_m2": -6.11, "asymmetry": 0.77, "isotope": "73Ge", "quadrupole_coupling_size_MHz": 28.9, "highest_NQR_line_MHz": 4.58}, "Ge2": {"Vzz_1e21_V_per_m2": -8.11, "asymmetry": 0.68, "isotope": "73Ge", "quadrupole_coupling_size_MHz": 38.4, "highest_NQR_line_MHz": 6.16}}}, "structure": {"cell": {"a": 3.643, "b": 6.209, "c": 5.766}, "sites": [["Pd", "2a", 0, 0.0541, 0], ["Pt", "2b", 0.5, 0.4397, 0.0011], ["Ge", "2a", 0, 0.3336, 0.313], ["Ge", "2b", 0.5, 0.1682, 0.6878]], "relaxed_in": "r²SCAN", "starting_structure": "a calculated one from the Open Quantum Materials Database"}, "ground_state": {"method": "r²SCAN", "program": "our DFT code", "energy_above_hull_meV_per_atom": 13, "magnetic_order": "none"}, "notes_on_the_results": {"notes": ["By Löwdin's projections in our DFT code, Pt's d orbitals hold 8.97 electrons, and dxy + dx²−y² − (dxz + dyz)/2 − dz² is −0.03, with z along the axis of Vzz. These counts move charge from anions to cations, so they compare only between sites with like neighbours, and to about 0.03 electron. A positive imbalance makes Vzz more positive, but uneven p orbitals, which aren't counted, often outweigh it.", "The gradient at Pd and Pt is what is left of large parts that cancel. In our repeats of gradients over 0.3 × 10²¹ V/m² that passed our other checks, our DFT code's and VASP's sizes differed by over a quarter at 3 of 36 sites of Pd.", "At Pd, Ge1 and Ge2, a coarser mesh of k-points may change the gradient by up to a quarter, or by 0.04 × 10²¹ V/m² where it is small.", "The remaining notes are on the crystal's structure and ground state.", "The crystal lies 13 meV per atom above another structure of this formula, one from OQMD in space group P2_1/m."]}, "run_times": {"this_property": ["Our DFT code, r²SCAN single point with electric field gradients (8 atoms, 2,880 k-points): 3.6 min on 4 vCPUs (Intel Xeon).", "Our DFT code, r²SCAN single point with electric field gradients on a coarser k-mesh as a check (8 atoms, 1,456 k-points): 66 s on 4 vCPUs (Intel Xeon).", "Our DFT code, r²SCAN single point (8 atoms, 672 k-points): 2.2 min on 4 vCPUs (Intel Xeon).", "Together these used 28 vCPU-minutes."]}}